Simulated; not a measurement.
{"formula": "Sc2MnAl3", "space_group": "P6_3/mmc", "property": "Bader charges", "method": {"name": "r²SCAN, with Bader's analysis of the density", "program": "our DFT code", "known_error": "In our tests on over 100 crystals, our DFT code's and VASP's mean charges of an element differed by 0.01 e in the median, and by about 0.3 e at most, in perchlorates, where our DFT code's match a calculation with all the electrons."}, "notes": ["A Bader charge is not an oxidation state: in a salt it's usually smaller, and in an alloy it also counts how the atoms share the space.", "Our own script averages the atoms' charges, and gives any maximum of the density on a bond between two like atoms of a non-metal or metalloid to those atoms.", "Electrons between the atoms, as in an electride, count as an atom's unless the density has a maximum there.", "The remaining notes are on the crystal's structure and ground state.", "r²SCAN can give a metal moments that are too large, or that the real one lacks, and can choose the wrong order."], "structure": {"cell": {"a": 5.385, "c": 8.474}, "sites": [["Sc", "4f", "1/3", "2/3", 0.0581], ["Mn", "2a", 0, 0, 0], ["Al", "6h", 0.8311, 0.6622, 0.25]], "relaxed_in": "r²SCAN", "starting_structure": "a calculated one from the Alexandria database"}, "values": {"mean_charges_e": {"Sc": 1.39, "Mn": -1.13, "Al": -0.55}, "mean_basin_volumes_Å3": {"Sc": 12.7, "Mn": 21.6, "Al": 19.8}}, "ground_state": {"method": "r²SCAN", "program": "our DFT code", "energy_above_hull_meV_per_atom": 0, "magnetic_order": "ferromagnetic"}, "run_times": {"this_property": ["Our DFT code, r²SCAN single point with Bader charges (12 atoms, 864 k-points, spin-polarised): 21 s on 16 vCPUs (AMD EPYC)."]}}